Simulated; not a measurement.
{"step": "CH3CHCH* → CH2CHCH* + H*", "face": "Cu(111)", "about": "Part of a network of reactions for the thermal atomic layer deposition of Cu on itself. The slab was cut from the crystal at rev-vdW-DF2's lattice (a = 3.608 Å), and is 6.2 Å thick, with its lowest 50% of atoms held. In rev-vdW-DF2's tests of this slab with Cl, CO and an adatom, a finer k-mesh than the energies' moved an energy of adsorption by up to 0.02 eV (1.4%), a wider cell (where the site was the same) by 0.03 eV (2.2%), and more held layers by 0.04 eV (3.0%), where the percentages are of those energies' mean size.", "method": "Plane-wave PAW DFT in our DFT code. rev-vdW-DF2 made the structures and vibrations, from starts that learned potentials proposed, and r²SCAN+rVV10, optB88-vdW and RPBE are single points on those structures. optB88-vdW is close kin to rev-vdW-DF2, so their agreement shows little, and RPBE has no dispersion, so it binds large fragments too weakly. A star marks what is adsorbed. Each fragment is alone in its cell on a clean face, where a film that grows is crowded and rough. Energies are electronic, with no zero-point energy unless they say so. The slab is Cu64, with its lowest 32 atoms held, in a cell of 0.90 nm² by 25 Å, with a dipole correction. Its k-mesh is 2×2 shifted for structures and 4×4 shifted for energies, which are extrapolated from a Gaussian smearing of 0.2 eV. Each energy had a search for lower electronic states. rev-vdW-DF2's also tested for a magnet, and the other methods have spin only where it found one. Wavenumbers are with the slab held still, so by the reduced mass the stretch of a bond to one of its atoms is too low, by up to about half where that atom is much the lighter. Reactants and products are each at their lowest found, and apart, from runs that aren't among those timed here. Atoms count as bonded within 1.22 times the sum of their covalent radii plus 0.1 Å, and hollows of different stacking aren't told apart.", "search": "The learned potential PET-MAD began 18 scans and 40 guesses with the bonds half made, and refined the lowest, which it also tried at 24 other places. Another learned potential climbed from 32 copies of the lowest tops. DFT tried 2 of the lowest paths, and a lower one may exist. Moves between sites and conformers are taken to be faster than the step. One calculator jumped between all these structures, which is the likely cause of any warning on its trajectory's energy.", "known_errors": ["Against 15 barriers of small molecules on Ru, Rh, Ir and NiAl, derived from measurements (three are those of functionals that match molecular beams, one of them RPBE), the mean absolute error was 0.41 eV (46% of the mean size) in rev-vdW-DF2, 0.50 (55%) in r²SCAN+rVV10, 0.35 (39%) in optB88-vdW and 0.16 (18%) in RPBE. On average rev-vdW-DF2 put the 7 from the gas 0.56 eV (77%) too low, the 5 splittings on the surface 0.29 eV (31%) too low and the 3 recombinations 0.28 eV (22%) too high. In rev-vdW-DF2, 29 differences between them of over 0.2 eV (0.87 on average) were 58% off, and 86% had the right sign. So rev-vdW-DF2 missed our pass mark (0.2 eV and 25%, with differences under 50% off and 85% right in sign). RPBE met it. Trends between faces are barely tested. No measured case had a halogen, a precursor or a large ligand, or was on Mo or a silicide.", "A random 162 steps were searched again on PET-MAD alone, about three times as hard and from another seed. In rev-vdW-DF2 its top was over 0.1 eV lower (about 14% of a typical barrier) in 24, and that much higher in 11. Only 10 of the lower ones were converged saddles that lead to the products, and those were at most 0.5 eV lower.", "As a test of the program alone, VASP made r²SCAN+rVV10 single points on the same structures for 1099 steps of smaller fragments without spin. Its barriers differed from our DFT code's by a mean 0.004 eV (0.6% of their mean size), and by at most 0.03."], "outcome": "The top is a saddle that was converged on DFT's forces, with a negative curvature along its mode. DFT relaxations from its two sides gave the structures before and after it. Those could stop at 0.05 eV/Å, so either may be a shelf and no true minimum.", "top_above_the_reactants_eV": {"rev-vdW-DF2": 1.16, "r²SCAN+rVV10": 1.1, "optB88-vdW": 1.24, "RPBE": 1.42, "range": "0.32 eV, 26% of their mean size (0.14 eV without RPBE)"}, "reaction_energy_eV": {"rev-vdW-DF2": 0.47, "r²SCAN+rVV10": 0.26, "optB88-vdW": 0.57, "RPBE": 0.77, "range": "0.51 eV, 99% of their mean size (0.31 eV without RPBE)", "signs": "agree"}, "rates": {"about": "By transition-state theory, at kT/h over the highest in free energy of the top and the two sides, with no tunnelling, diffusion or count of equivalent paths. Where two fragments meet, a constant is per site, and is to be multiplied by both coverages. The adsorbate's atoms vibrate harmonically on a rigid slab, with imaginary modes and those under 50 cm⁻¹ raised to that, which understates the entropy of what is loosely bound.", "°C": [200, 300, 400], "forward": {"rev-vdW-DF2_zero_point_change_to_the_top_eV": -0.19, "rev-vdW-DF2_prefactor_over_the_top_at_300_°C_per_s": "1.2e+12", "log10_rate_constant_per_s": {"rev-vdW-DF2": [1.6, 3.5, 4.8], "r²SCAN+rVV10": [2.3, 4.1, 5.3], "optB88-vdW": [0.8, 2.8, 4.2], "RPBE": [-1.1, 1.2, 2.9], "range": [3.4, 2.9, 2.4], "range_without_RPBE": [1.5, 1.3, 1.1]}}, "backward": {"rev-vdW-DF2_zero_point_change_to_the_top_eV": -0.03, "rev-vdW-DF2_prefactor_over_the_top_at_300_°C_per_s": "1.5e+13", "log10_rate_constant_per_s": {"rev-vdW-DF2": [6.1, 7.4, 8.3], "r²SCAN+rVV10": [4.5, 6.1, 7.2], "optB88-vdW": [6.4, 7.6, 8.5], "RPBE": [6.6, 7.8, 8.7], "range": [2.1, 1.7, 1.5], "range_without_RPBE": [1.9, 1.5, 1.3]}}}, "in_rev-vdW-DF2": {"apart": {"CH3CHCH*": "C to 3 Cu; C to 1 Cu", "CH2CHCH*": "C to 3 Cu; C to 1 Cu (×2)", "H*": "H to 3 Cu"}, "along_the_path": {"before": {"eV_against_the_top_on_the_structures_mesh": -1.06, "parting_C5–H6_Å": 1.11, "bonded": "C to 3 Cu"}, "top": {"eV_against_the_top_on_the_structures_mesh": 0.0, "parting_C5–H6_Å": 1.72, "bonded": "C to 3 Cu; C to 1 Cu; H to 2 Cu"}, "after": {"eV_against_the_top_on_the_structures_mesh": -0.51, "parting_C5–H6_Å": 3.22, "bonded": "C to 3 Cu; C to 1 Cu; C to 2 Cu; H to 3 Cu"}}, "at_the_top": {"bonds_to_the_slab_Å": {"C1–Cu(s)": [1.97, 2.13, 2.34], "C5–Cu(s)": [2.29], "H6–Cu(s)": [1.67, 1.84]}, "own_bonds_Å": {"C1–H2": 1.11, "C1–C3": 1.4, "C3–H4": 1.1, "C3–C5": 1.44, "C5–H7": 1.1, "C5–H8": 1.09}, "bader_charge_e": -0.55, "bader_charges_e": {"C1": -0.38, "H2": 0.01, "C3": -0.05, "H4": 0.03, "C5": -0.14, "H6": -0.13, "H7": 0.05, "H8": 0.04}, "work_function_eV": {"clean": 5.02, "with_it": 4.4}, "d_band_centre_of_the_bonded_atoms_when_clean_eV": -2.44, "largest_move_of_a_slab_atom_Å": 0.11, "wavenumbers_cm-1": "920i 89 129 186 237 310 387 471 604 642 750 871 964 982 1039 1179 1243 1267 1387 1411 2863 2965 2983 3077", "structure_Å": "C1 0.00 0.00 1.60; H2 -0.91 -0.43 2.06; C3 0.48 1.10 2.32; H4 -0.19 1.56 3.07; C5 1.81 1.62 2.27; H6 2.19 2.79 1.06; H7 2.62 0.88 2.20; H8 2.05 2.44 2.95; Cu(s) -1.55 -0.75 0.01; Cu(s) 1.00 -0.80 0.10; Cu(s) -0.32 1.47 0.08; Cu(s) 2.33 1.48 0.04; Cu(s) 1.02 3.72 -0.02"}}, "run_times": ["a search for a fragment's poses with the learned potential PET-MAD (72 atoms): 546 s on 16 vCPUs (AMD EPYC).", "a search for a step's saddles with the learned potential PET-MAD (72 atoms): 731 s on 16 vCPUs (AMD EPYC).", "rev-vdW-DF2 search for a saddle and its ends in our DFT code, with the learned potential PET-MAD choosing the steps (72 atoms): 775 s on 16 vCPUs (AMD EPYC).", "rev-vdW-DF2 relaxation of a slab in our DFT code (64 atoms): 33 s on 16 vCPUs (AMD EPYC).", "rev-vdW-DF2 single point on a slab in our DFT code, with a search for lower electronic states, 3 runs (64 to 72 atoms): 22 to 834 s each on 16 vCPUs (AMD EPYC, Intel Xeon).", "r²SCAN+rVV10 single point on a slab in our DFT code, with a search for lower electronic states, 2 runs (64 to 72 atoms): 210 to 407 s each on 16 vCPUs (AMD EPYC, Intel Xeon).", "optB88-vdW single point on a slab in our DFT code, with a search for lower electronic states, 2 runs (64 to 72 atoms): 73 to 293 s each on 16 vCPUs (Intel Xeon).", "RPBE single point on a slab in our DFT code, with a search for lower electronic states, 2 runs (64 to 72 atoms): 50 to 99 s each on 16 vCPUs (AMD EPYC, Intel Xeon).", "searches for saddles and their ends with a learned potential, and not DFT (72 atoms): 14 s on one shared H100.", "rev-vdW-DF2 force constants of an adsorbate by finite differences in our DFT code, 2 runs (72 atoms): 344 to 351 s each on 16 vCPUs (AMD EPYC, Intel Xeon)."]}